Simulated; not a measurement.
{"formula": "CsMn4Cl9", "space_group": "I4_1/a", "property": "effective masses", "method": {"name": "r²SCAN+U+rVV10 without spin–orbit coupling or phonons, as the bare bands' conductivity masses, averaged over each edge's carriers at 300 K", "program": "The DFT code and BoltzTraP2 26.3.1"}, "notes": ["A carrier's mass is the harmonic mean over directions.", "The distance to the next band is the least at one k-point, among the states within 0.1 eV of the edge.", "The masses are averaged over magnetic domains.", "The moments are held in their order, which a real crystal may have lost at 300 K. Another order, even of nearly the same energy, can halve or double a heavy mass.", "These masses can depend strongly on the U, and with the same U two codes differed by a quarter in one of our tests. Real carriers in such a crystal may hop as small polarons, which are left out.", "The remaining notes are on the crystal's structure and ground state.", "In our tests on five chlorides and bromides, the gap in r²SCAN with a U was up to 1.5 eV too narrow.", "r²SCAN+U+rVV10 can choose the wrong magnetic order, or give one to a crystal that really has none."], "caution": "Some of these results are doubtful; see the notes after them.", "structure": {"origin_choice": 2, "cell": {"a": 11.589, "c": 10.295}, "sites": [["Cs", "4a", 0, 0.25, 0.125], ["Mn", "16f", 0.1039, 0.0431, 0.6319], ["Cl", "4b", 0, 0.25, 0.625], ["Cl", "16f", 0.0971, 0.0428, 0.3808], ["Cl", "16f", 0.1022, 0.051, 0.8706]], "relaxed_in": "r²SCAN+U+rVV10 (U = 1.7 eV on Mn)", "starting_structure": "a calculated one from the Materials Project"}, "values": {"electron_mass_mₑ": 12, "electron_masses_by_direction_mₑ": {"in the ab plane": 10, "along c": 19}, "electron_density_of_states_mass_mₑ": 9.2, "effective_density_of_conduction_states_at_300_K_per_cm3": 7e+20, "distance_to_the_next_conduction_band_of_its_spin_eV": 0.0, "hole_mass_mₑ": 20, "hole_masses_by_direction_mₑ": {"in the ab plane": 34, "along c": 11}, "hole_density_of_states_mass_mₑ": 14, "effective_density_of_valence_states_at_300_K_per_cm3": 1.3e+21, "distance_to_the_next_valence_band_of_its_spin_eV": 0.0}, "ground_state": {"method": "r²SCAN+U+rVV10", "program": "dft", "energy_above_hull_meV_per_atom": 0, "magnetic_order": "antiferromagnetic"}, "notes_on_the_results": {"notes": ["The magnetic cell is twice as large as the crystal's primitive cell. That folds the bands, so the next band can be the same one, brought from another wavevector.", "A check of the slopes at some points suggests that the interpolation makes the holes about 8% too heavy."], "on_the_method": {"known_error": "We have no test on magnets or on bands as narrow as its electrons' and holes', whose masses depend strongly on the functional and the U, and whose real carriers often hop as small polarons."}}, "run_times": {"this_property": ["r²SCAN+U+rVV10 single point with band energies, 10 runs (56 atoms, 32 k-points, spin-polarised): from 82 s (bands at 15 k-points) to 5.7 min (bands at 116 k-points) on 16 vCPUs (AMD EPYC), summing to 40 min.", "BoltzTraP2, band interpolation and Boltzmann transport (56 atoms, 80 bands, 143 irreducible k-points): 7 s on 4 vCPUs (AMD EPYC).", "Together these used 11 vCPU-hours."]}}